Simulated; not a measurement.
{"material": "amorphous Ta₆₃La₂₁Hf₁₆ oxide", "family": "amorphous high-κ oxides", "design": {"base": "Ta", "second": "La", "second_percent": 21, "third": "Hf", "third_percent": 16, "fourth": null, "fourth_percent": 0, "nitrogen": 0}, "nominal_atomic_percent": {"Hf": 4.98, "La": 6.54, "O": 68.85, "Ta": 19.63}, "method": "One cell of this glass, which learned potentials quenched from the melt and DFT then relaxed. One cell's values scatter about the glass's. Springs kept the hot anions from pairing. So fast a quench leaves more disorder than a real glass has, and the composition may really crystallise or unmix. VASP then calculated the cells in r²SCAN+rVV10 at one k-point, without spin. A cell counts as relaxed if no force is over 0.15 eV/Å. A learned potential proposes how the ions follow a strain or a field, and directions in which it slides are pinned. That can leave one cell's modulus a fifth too high. The moduli are Voigt's averages, an upper bound. Neighbours are counted within 1.32 times the cation's usual distance to its three nearest anions, and their means are over the cations. The mean bond length averages each kind of bond's median. The formation energy is from the elements' crystals and molecules, whose runs had their own cutoff and k-meshes, with no correction. The electrons' responses are plain r²SCAN's. The spectrum is of independent electrons on a finer mesh, with the empty bands raised by HSE06's shift. Tauc's line is fitted where α is 30,000 to 200,000 per cm, and no gap is given where it ends well below the cells' lowest transitions. The index is at 633 nm, from ε∞ in a finite field, with that spectrum's dispersion.", "check_against_measurements": {"summary": "Against measurements on dense films and bulk glasses of oxides and oxynitrides, this method's mean error, and its root-mean-square error in a change, were: density 1% low and 5% (45 cases); Young's modulus 18% low and 21% (29 cases); index 1% high and 3% (34 cases); dielectric constant κ 3% low and 37% (76 cases); Tauc gap 13% low and 23% (31 cases, and 1 with no value). Over amorphous materials of all sorts, they were 1% high and 2% for 50 bond lengths, and 1% high and 13% for 53 coordination numbers. No formation energy or thermal conductivity was compared.", "properties": {"density": {"bar": "met", "least_change_taken_as_resolved": "12%"}, "Young's modulus": {"bar": "missed, with an error in a change of 21% (23% among films), against a bar of 11% and 64% for predicting no change", "least_change_taken_as_resolved": "26%"}, "refractive index": {"bar": "missed, with an error in a change of 4.1% among films, against a bar of 3.5% and 19% for predicting no change", "least_change_taken_as_resolved": "7%"}, "dielectric constant κ": {"bar": "missed, with an error in a change of 37% (45% among films), against a bar of 15% and 90% for predicting no change", "least_change_taken_as_resolved": "57%"}, "Tauc gap": {"bar": "missed, with an error in a change of 23%, against a bar of 9% and 39% for predicting no change", "least_change_taken_as_resolved": "26%"}, "mean bond length": {"bar": "missed, with an error in a change of 2.7% among films, against a bar of 2% and 22% for predicting no change", "least_change_taken_as_resolved": "4%"}, "mean coordination number": {"bar": "missed, with an error in a change of 13% (15% among films), against a bar of 10% and 69% for predicting no change", "least_change_taken_as_resolved": "17%"}}}, "atoms_in_the_cell": {"Hf": 5, "La": 6, "O": 69, "Ta": 20}, "density_g_per_cm3": 7.741, "youngs_modulus_gpa": 93.343, "mean_coordination": 6.097, "mean_bond_length_angstrom": 2.105, "formation_energy_ev_per_atom": -3.293, "bulk_modulus_gpa": 63.847, "shear_modulus_gpa": 37.149, "failures": [], "structure_from_the_learned_potential": {"cubic_cell_side_angstrom": 11.325, "positions_angstrom": {"Hf": [[2.52, 7.436, 6.197], [9.839, 4.909, 4.313], [8.905, 10.551, 5.383], [3.206, 1.973, 3.697], [7.21, 11.016, 10.695]], "La": [[3.82, 8.626, 2.895], [1.08, 5.58, 1.606], [3.677, 3.353, 6.988], [8.302, 7.512, 11.205], [4.007, 9.106, 9.56], [9.458, 7.411, 6.814]], "O": [[3.877, 0.36, 4.887], [10.467, 4.176, 2.55], [10.865, 9.613, 2.818], [1.621, 4.739, 10.792], [9.595, 7.716, 9.135], [4.403, 5.013, 8.84], [6.555, 1.674, 3.884], [10.867, 3.261, 5.205], [2.758, 3.835, 2.775], [5.536, 10.233, 2.718], [8.018, 5.259, 1.344], [0.545, 7.452, 5.973], [11.262, 3.788, 8.471], [9.164, 2.251, 8.554], [2.515, 10.155, 1.705], [10.896, 1.479, 6.889], [8.593, 6.57, 4.071], [0.981, 7.009, 9.194], [1.496, 9.399, 10.604], [8.208, 10.786, 1.262], [8.755, 0.046, 7.177], [4.227, 1.32, 2.073], [0.369, 1.183, 9.354], [3.05, 5.989, 4.743], [3.396, 6.995, 10.299], [9.092, 11.161, 9.958], [9.686, 5.103, 6.419], [11.02, 9.911, 8.365], [5.618, 6.171, 3.996], [2.425, 3.531, 8.843], [6.87, 3.812, 8.718], [7.554, 9.109, 5.902], [5.675, 4.734, 1.877], [7.223, 6.998, 7.434], [9.329, 1.88, 1.953], [6.65, 0.894, 9.181], [6.95, 7.622, 1.904], [1.368, 1.279, 3.374], [10.269, 5.459, 0.227], [8.115, 10.928, 3.606], [7.967, 3.246, 11.268], [11.144, 11.265, 1.003], [2.724, 9.176, 7.341], [1.17, 7.914, 2.124], [4.573, 8.291, 5.348], [6.622, 5.823, 10.283], [5.178, 10.068, 7.369], [4.934, 7.391, 7.973], [5.892, 2.085, 6.639], [2.503, 1.921, 11.068], [2.476, 5.856, 7.417], [11.024, 2.941, 11.318], [6.351, 1.004, 0.764], [11.19, 6.387, 3.747], [2.143, 2.551, 5.439], [6.707, 9.169, 10.41], [5.112, 3.104, 11.0], [1.405, 11.257, 5.906], [10.196, 9.098, 5.214], [3.352, 0.93, 7.697], [4.56, 11.161, 10.676], [10.593, 8.511, 0.109], [4.704, 3.453, 4.493], [3.441, 6.397, 2.068], [2.062, 8.731, 4.459], [8.218, 2.826, 6.281], [7.824, 4.181, 4.038], [10.292, 0.519, 4.281], [5.896, 4.73, 6.501]], "Ta": [[0.279, 8.234, 4.076], [10.189, 0.306, 8.535], [2.532, 5.677, 9.351], [11.291, 8.47, 9.663], [4.274, 1.443, 0.212], [6.054, 5.602, 8.164], [6.585, 3.154, 5.069], [7.155, 6.12, 2.914], [5.864, 8.511, 6.649], [6.469, 4.351, 0.162], [3.214, 10.938, 6.502], [1.115, 2.803, 10.007], [0.859, 9.615, 1.144], [9.628, 3.847, 0.856], [9.784, 0.163, 2.295], [10.137, 3.305, 7.11], [0.555, 1.439, 5.085], [4.008, 5.19, 3.364], [6.641, 0.278, 2.524], [7.277, 2.161, 8.007]]}}, "structure_relaxed_by_dft": {"cubic_cell_side_angstrom": 11.142, "positions_angstrom": {"Hf": [[2.47, 7.087, 6.287], [9.682, 4.889, 4.351], [8.665, 10.493, 5.25], [3.071, 1.99, 3.508], [6.954, 10.736, 10.432]], "La": [[3.756, 8.561, 3.004], [0.966, 5.645, 1.578], [3.677, 2.912, 6.918], [8.219, 7.359, 11.066], [3.874, 8.911, 9.5], [9.283, 7.405, 6.746]], "O": [[3.6, 0.26, 4.466], [10.295, 4.164, 2.578], [10.725, 9.623, 2.81], [1.616, 4.544, 10.697], [9.511, 7.543, 9.061], [4.369, 4.713, 8.581], [6.528, 1.609, 3.775], [10.773, 3.328, 5.218], [2.606, 3.907, 2.67], [5.437, 9.983, 2.355], [7.828, 5.247, 1.362], [0.484, 7.276, 5.943], [0.099, 3.687, 8.46], [9.074, 2.23, 8.494], [2.544, 10.161, 1.659], [10.708, 1.443, 6.795], [8.384, 6.532, 4.368], [1.111, 6.841, 9.039], [1.537, 9.328, 10.413], [8.067, 10.634, 1.115], [8.405, 0.226, 7.048], [4.401, 1.352, 2.085], [0.372, 1.012, 9.297], [2.995, 6.108, 4.601], [3.499, 6.662, 10.032], [8.841, 10.832, 9.677], [9.544, 5.083, 6.482], [10.817, 9.674, 8.137], [5.423, 6.526, 3.889], [2.541, 3.156, 8.872], [6.881, 3.714, 8.345], [7.466, 8.962, 5.806], [5.555, 4.797, 1.994], [7.053, 6.949, 7.499], [9.036, 1.92, 1.925], [6.4, 0.955, 9.031], [7.246, 7.688, 2.055], [1.18, 1.397, 3.181], [10.093, 5.385, 0.221], [7.928, 10.611, 3.435], [7.768, 3.26, 11.04], [10.93, 0.021, 0.887], [2.692, 8.887, 7.323], [1.279, 7.963, 2.299], [4.515, 9.071, 5.373], [6.454, 5.712, 10.052], [5.586, 9.531, 7.944], [4.601, 6.897, 7.146], [5.861, 1.912, 6.398], [2.396, 1.749, 0.039], [2.265, 5.371, 7.265], [10.753, 2.84, 0.052], [6.312, 1.074, 0.613], [10.889, 6.429, 3.67], [2.124, 2.467, 5.302], [6.507, 8.854, 10.454], [4.908, 3.159, 10.864], [1.168, 11.004, 5.647], [10.056, 9.118, 5.197], [3.395, 0.521, 7.276], [4.539, 10.945, 10.487], [10.617, 8.262, 0.195], [4.61, 3.405, 4.297], [3.363, 6.382, 1.929], [2.061, 8.752, 4.681], [8.179, 2.809, 6.06], [7.725, 4.208, 3.851], [9.94, 0.674, 4.191], [5.901, 4.593, 6.169]], "Ta": [[0.305, 8.221, 4.124], [10.041, 0.267, 8.38], [2.545, 5.329, 9.184], [0.075, 8.284, 9.507], [4.255, 1.418, 0.216], [5.969, 5.389, 7.894], [6.541, 3.115, 4.918], [7.067, 6.174, 3.03], [5.807, 8.38, 6.599], [6.308, 4.37, 0.208], [2.965, 10.432, 6.014], [1.107, 2.627, 10.025], [0.888, 9.586, 1.152], [9.386, 3.793, 0.916], [9.563, 0.184, 2.201], [10.037, 3.319, 7.124], [0.457, 1.485, 4.934], [3.936, 5.179, 3.223], [6.478, 0.285, 2.365], [7.248, 1.935, 7.752]]}}, "run_times": ["melt and quench on the learned potential PET-MAD-S 1.6 (with VASP's single points, to correct its pressure), 6 runs (99 to 100 atoms): 5,698 to 8,723 s each on 4 vCPUs (AMD EPYC).", "r²SCAN+rVV10 relaxation in VASP, 6 runs (99 to 100 atoms): 891 to 5,608 s each on 16 vCPUs (AMD EPYC, Intel Xeon).", "r²SCAN response to a field in VASP, 4 runs (99 to 100 atoms): 1,608 to 4,561 s each on 16 vCPUs (AMD EPYC).", "r²SCAN+rVV10 force constants in VASP, 4 runs (99 to 100 atoms): 420 to 1,347 s each on 16 vCPUs (AMD EPYC, Intel Xeon).", "r²SCAN+rVV10 elastic constants in VASP, 6 runs (99 to 100 atoms): 827 to 1,986 s each on 16 vCPUs (AMD EPYC).", "HSE06 levels in VASP, 4 runs (99 to 100 atoms): 250 to 688 s each on 16 vCPUs (AMD EPYC).", "r²SCAN optical spectrum in VASP, 4 runs (99 to 100 atoms): 617 to 1,456 s each on 16 vCPUs (AMD EPYC, Intel Xeon)."]}